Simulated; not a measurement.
{"series": "2 F at the O vacancy of amorphous InGaZnO₄ in a stack of amorphous Al₂O₃ on amorphous InGaZnO₄, by its depth at interface 1, amorphous InGaZnO₄ under amorphous Al₂O₃", "what_changes": "its depth, and with it the local bonds and strain, which differ from site to site", "about": "These values are gathered from the members' own records, and the series may have further members that aren't given here. A pair of members is compared in the methods that have both. The methods disagree on it if two put it in opposite orders, each by more than any stated margin, and it's otherwise too close to tell if one is within that margin. Signs are counted likewise. A percentage is null where the mean size is within the margin. Agreement between methods doesn't show that they're right.", "quantities": [{"quantity": "the binding energy against the free atoms or radicals, in eV, with the Fermi level at mid-gap in amorphous InGaZnO₄", "methods_and_checks": ["Plane-wave PAW DFT, with waves that fade out about a cutoff of 510 eV and end at 561, the one k-point (¼, ¼, ¼) and 0.01 eV of Gaussian smearing. The meta-GGA r²SCAN and the screened hybrid HSE06 each relaxed all the atoms, at a fixed lattice. The learned potential PET-MAD proposed the forms. Each defect is in its lowest held charge, and a group such as OH is whole unless a note says otherwise. A layer's band edges are calculated apart, in the same functional on a k-mesh, and lined up by the potential at its inner atoms. They are the bulk material's, and lack a thin layer's confinement, though a monolayer's are those of the lone sheet. A crystal's have r²SCAN's shift from spin–orbit coupling, which nothing else has, and a glass's lie in the tails of its bands. Against 10 measured activation energies of H₂'s reaction with dangling bonds and of the H's loss, with zero-point terms, HSE06 was 0.35 eV off on average (16% of their size). That missed our marks, but beat predicting no change between like cases. The others' mean misses were: HISS 0.36 eV (17%), r²SCAN 0.39 eV (18%). At the Si and Ge of a channel, its barriers counted from H₂ in the gas were on average 0.33 eV too low (21%), and its energies to free an H atom 0.48 eV too high (18%). Some of the measured barriers count from H₂ dissolved in the oxide, which could move that first error by 0.1 eV (6%) either way. Those are all in Si, SiGe, SiC or SiO₂, and no other material's, passivant's or step's energy was checked. r²SCAN's anharmonic X–H stretches were on average 2.6% from 12 measured ones, some of them on free surfaces. That failed our check, as it did no better between like cases than predicting no change. Against 10 measured levels of dangling bonds at Si and SiC under SiO₂, HSE06 was 0.58 eV off on average (28% of the gap). That failed our check, as it did no better between like cases than predicting no change. On Si its +1/0 levels were on average 0.31 eV too low (28%), and its 0/−1 levels 0.13 eV too high (12%). On SiC those of a C adatom over a second-layer C, which may not be the measured centre, were 2.01 eV too high (62%). Against 46 measured levels of main-group defects in bulk crystals, placed in the middle of such stacks' channels, HSE06 gave a value for 43, and was 0.13 eV off on average (7% of the gap). That missed our marks, but beat predicting no change between like cases. Against 24 measured levels of transition metals placed likewise, HSE06 was 0.18 eV off on average (13% of the gap). That passed our check. Against 9 measured levels in insulators, which are less surely assigned, HSE06 gave a value for 7, and was 0.54 eV off on average (8% of the insulator's calculated gap), mostly too low. That missed our marks, but beat predicting no change between like cases. Against 36 measured valence offsets at insulators, HSE06 was 0.73 eV off on average (36% of their size), mostly too low. That missed our marks, but beat predicting no change between like cases. HSE06's isotropic hyperfine couplings were a median of 22% from 9 measured ones. That missed our marks, but beat predicting no change between like cases. For amorphous Al₂O₃ on amorphous InGaZnO₄, the HSE06 barrier for holes from amorphous InGaZnO₄ into amorphous Al₂O₃, as a mean over its interfaces, is 1.21 eV (127%) under one laboratory's measurement, and has the opposite sign, so which side's band edge is the higher is probably wrong here."], "members": [{"member": "at a depth of 0.2 Å (O216, which was bonded to one Al, one Ga and one Zn)", "note": "At mid-gap HSE06 has the charge +2 when bare, and 0 with the passivant. Bare: In r²SCAN charge +2 lies 0.15 eV lower, by its relaxation alone, once the defect has moved to a site nearby, which isn't counted here. With the passivant: In charge +1 the atoms ended in different forms in HSE06 and r²SCAN, so part of their difference is one of structure. With the passivant: In HSE06's charge +2 the stack's own anions have bonded to each other (O138–O266), which takes two holes. A level that makes such a bond may be the stack's own, and the search reaches it beside only some defects.", "HSE06": 6.14, "HISS": 6.4, "r²SCAN": 7.42}, {"member": "at a depth of 1.5 Å (O117, which was bonded to two In and one Ga)", "note": "At mid-gap HSE06 has the charge +2 when bare, and 0 with the passivant. Bare: In r²SCAN charge +2 lies 1.20 eV lower, by its relaxation alone, once the defect has moved to a site nearby, which isn't counted here. ", "HSE06": 6.77, "HISS": 7.04, "r²SCAN": 8.13}, {"member": "at a depth of 2.4 Å (O74, which was bonded to two Ga and one Zn)", "note": "At mid-gap HSE06 has the charge +2 when bare, and 0 with the passivant. Bare: In r²SCAN charge +2 lies 0.78 eV lower, by its relaxation alone, once the defect has moved to a site nearby, which isn't counted here.", "HSE06": 7.25, "HISS": 7.53, "r²SCAN": 8.37}, {"member": "at a depth of 6.4 Å (O75, which was bonded to two In and two Zn)", "note": "At mid-gap HSE06 has the charge +2 when bare, and 0 with the passivant. Bare: In HSE06's charge +2 every held start rebonded, so that the defect left the site at which it was made, or spread into the glass. A level to a charge that stayed includes that rearrangement, which needn't be undone when the carrier returns.", "HSE06": 5.28, "HISS": 5.64, "r²SCAN": 6.52}], "agreement": {"margin": 0.05, "all methods": {"on_each_member's_sign": {"agree": 4, "disagree": 0}, "on_each_pair's_order": {"agree": 6, "disagree": 0}}, "HISS against HSE06": {"on_each_member's_sign": {"agree": 4, "disagree": 0}, "on_each_pair's_order": {"agree": 6, "disagree": 0}, "mean_difference": 0.293, "mean_absolute_difference_as_percent_of_the_mean_size": 4.6, "mean_absolute_difference_in_changes_between_members_as_percent_of_their_mean_size": 4.7}, "r²SCAN against HSE06": {"on_each_member's_sign": {"agree": 4, "disagree": 0}, "on_each_pair's_order": {"agree": 6, "disagree": 0}, "mean_difference": 1.25, "mean_absolute_difference_as_percent_of_the_mean_size": 19.7, "mean_absolute_difference_in_changes_between_members_as_percent_of_their_mean_size": 11.6}}}, {"quantity": "the energy that passivation takes up, in eV, with atoms exchanged with their elements and the Fermi level at mid-gap in amorphous InGaZnO₄", "methods_and_checks": ["Plane-wave PAW DFT, with waves that fade out about a cutoff of 510 eV and end at 561, the one k-point (¼, ¼, ¼) and 0.01 eV of Gaussian smearing. The meta-GGA r²SCAN and the screened hybrid HSE06 each relaxed all the atoms, at a fixed lattice. The learned potential PET-MAD proposed the forms. Each defect is in its lowest held charge, and a group such as OH is whole unless a note says otherwise. A layer's band edges are calculated apart, in the same functional on a k-mesh, and lined up by the potential at its inner atoms. They are the bulk material's, and lack a thin layer's confinement, though a monolayer's are those of the lone sheet. A crystal's have r²SCAN's shift from spin–orbit coupling, which nothing else has, and a glass's lie in the tails of its bands. Against 10 measured activation energies of H₂'s reaction with dangling bonds and of the H's loss, with zero-point terms, HSE06 was 0.35 eV off on average (16% of their size). That missed our marks, but beat predicting no change between like cases. The others' mean misses were: HISS 0.36 eV (17%), r²SCAN 0.39 eV (18%). At the Si and Ge of a channel, its barriers counted from H₂ in the gas were on average 0.33 eV too low (21%), and its energies to free an H atom 0.48 eV too high (18%). Some of the measured barriers count from H₂ dissolved in the oxide, which could move that first error by 0.1 eV (6%) either way. Those are all in Si, SiGe, SiC or SiO₂, and no other material's, passivant's or step's energy was checked. r²SCAN's anharmonic X–H stretches were on average 2.6% from 12 measured ones, some of them on free surfaces. That failed our check, as it did no better between like cases than predicting no change. Against 10 measured levels of dangling bonds at Si and SiC under SiO₂, HSE06 was 0.58 eV off on average (28% of the gap). That failed our check, as it did no better between like cases than predicting no change. On Si its +1/0 levels were on average 0.31 eV too low (28%), and its 0/−1 levels 0.13 eV too high (12%). On SiC those of a C adatom over a second-layer C, which may not be the measured centre, were 2.01 eV too high (62%). Against 46 measured levels of main-group defects in bulk crystals, placed in the middle of such stacks' channels, HSE06 gave a value for 43, and was 0.13 eV off on average (7% of the gap). That missed our marks, but beat predicting no change between like cases. Against 24 measured levels of transition metals placed likewise, HSE06 was 0.18 eV off on average (13% of the gap). That passed our check. Against 9 measured levels in insulators, which are less surely assigned, HSE06 gave a value for 7, and was 0.54 eV off on average (8% of the insulator's calculated gap), mostly too low. That missed our marks, but beat predicting no change between like cases. Against 36 measured valence offsets at insulators, HSE06 was 0.73 eV off on average (36% of their size), mostly too low. That missed our marks, but beat predicting no change between like cases. HSE06's isotropic hyperfine couplings were a median of 22% from 9 measured ones. That missed our marks, but beat predicting no change between like cases. For amorphous Al₂O₃ on amorphous InGaZnO₄, the HSE06 barrier for holes from amorphous InGaZnO₄ into amorphous Al₂O₃, as a mean over its interfaces, is 1.21 eV (127%) under one laboratory's measurement, and has the opposite sign, so which side's band edge is the higher is probably wrong here."], "members": [{"member": "at a depth of 0.2 Å (O216, which was bonded to one Al, one Ga and one Zn)", "note": "At mid-gap HSE06 has the charge +2 when bare, and 0 with the passivant. Bare: In r²SCAN charge +2 lies 0.15 eV lower, by its relaxation alone, once the defect has moved to a site nearby, which isn't counted here. With the passivant: In charge +1 the atoms ended in different forms in HSE06 and r²SCAN, so part of their difference is one of structure. With the passivant: In HSE06's charge +2 the stack's own anions have bonded to each other (O138–O266), which takes two holes. A level that makes such a bond may be the stack's own, and the search reaches it beside only some defects.", "HSE06": -4.59, "HISS": -5.11, "r²SCAN": -5.71}, {"member": "at a depth of 1.5 Å (O117, which was bonded to two In and one Ga)", "note": "At mid-gap HSE06 has the charge +2 when bare, and 0 with the passivant. Bare: In r²SCAN charge +2 lies 1.20 eV lower, by its relaxation alone, once the defect has moved to a site nearby, which isn't counted here. ", "HSE06": -5.21, "HISS": -5.74, "r²SCAN": -6.42}, {"member": "at a depth of 2.4 Å (O74, which was bonded to two Ga and one Zn)", "note": "At mid-gap HSE06 has the charge +2 when bare, and 0 with the passivant. Bare: In r²SCAN charge +2 lies 0.78 eV lower, by its relaxation alone, once the defect has moved to a site nearby, which isn't counted here.", "HSE06": -5.7, "HISS": -6.23, "r²SCAN": -6.65}, {"member": "at a depth of 6.4 Å (O75, which was bonded to two In and two Zn)", "note": "At mid-gap HSE06 has the charge +2 when bare, and 0 with the passivant. Bare: In HSE06's charge +2 every held start rebonded, so that the defect left the site at which it was made, or spread into the glass. A level to a charge that stayed includes that rearrangement, which needn't be undone when the carrier returns.", "HSE06": -3.73, "HISS": -4.35, "r²SCAN": -4.8}], "agreement": {"margin": 0.05, "all methods": {"on_each_member's_sign": {"agree": 4, "disagree": 0}, "on_each_pair's_order": {"agree": 6, "disagree": 0}}, "HISS against HSE06": {"on_each_member's_sign": {"agree": 4, "disagree": 0}, "on_each_pair's_order": {"agree": 6, "disagree": 0}, "mean_difference": -0.55, "mean_absolute_difference_as_percent_of_the_mean_size": 11.4, "mean_absolute_difference_in_changes_between_members_as_percent_of_their_mean_size": 4.6}, "r²SCAN against HSE06": {"on_each_member's_sign": {"agree": 4, "disagree": 0}, "on_each_pair's_order": {"agree": 6, "disagree": 0}, "mean_difference": -1.09, "mean_absolute_difference_as_percent_of_the_mean_size": 22.6, "mean_absolute_difference_in_changes_between_members_as_percent_of_their_mean_size": 12.7}}}]}